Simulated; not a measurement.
{"formula": "SrIrPdGaSn", "space_group": "P4/nmm", "property": "orbital make-up of the electronic states", "method": {"name": "r²SCAN, with Löwdin's projections of the states", "program": "our DFT code", "known_error": "In our tests on 61 crystals, our DFT code and VASP agreed within 0.05 eV on a centre and 1 point on a share nine times in ten, but another choice of orbitals often changes a share by 10 to 60% of itself, and typically moves a centre by 0.1 eV, or by 0.3 for an early metal's d and 0.7 for a metal's p."}, "notes": ["Our DFT code projects the states on free atoms' orbitals, made orthogonal by Löwdin's method, and our own script averages over energy, so counts and shares are approximate.", "A shell's centre is the mean energy of the middle 80% of its filled states, over all its element's atoms, and its marks are the means around their 10% and 90% points. Its count includes its share of the bonds, so a formally empty shell has one too.", "Energies are from the Fermi level, and states are counted down to −12 eV, or −17 for Ga 4s, Ga 4p, Sn 5s and Sn 5p. A shell may have gaps between its marks, so its centre is a mean and needn't be a level. Weight in a distant band can pull a mark far out, and the centre too.", "Densities of states are of both spins, and are converged to about 5%, except beside narrow peaks and in dips. Those at the Fermi level are averaged over about 0.1 eV, so beside a steep edge they take in its tail.", "The rest of the states lies in shells that aren't named, such as most elements' outer s, or in no orbital, as between the atoms. Most metals' empty p shells aren't projected on, so their neighbours' counts and shares take in part of that weight.", "The empty d shell of Sr is projected on for the shares, and not for the counts.", "The d shell of Sr is wide enough to take in part of the neighbours' states, so its weight at the Fermi level can be too high.", "These states are calculated without spin–orbit coupling, which would split Ir 5d and Sn 5p."], "values": {"filled_shells": {"Ir 5d": {"electrons_per_atom": 8.2, "centre_eV": -2.57, "lower_mark_eV": -4.5, "upper_mark_eV": -1.2}, "Pd 4d": {"electrons_per_atom": 9.4, "centre_eV": -3.48, "lower_mark_eV": -4.7, "upper_mark_eV": -2.3}, "Ga 4s": {"electrons_per_atom": 1.3, "centre_eV": -6.34, "lower_mark_eV": -8.6, "upper_mark_eV": -1.5}, "Ga 4p": {"electrons_per_atom": 2.2, "centre_eV": -2.81, "lower_mark_eV": -6.5, "upper_mark_eV": -0.2}, "Sn 5s": {"electrons_per_atom": 1.5, "centre_eV": -8.01, "lower_mark_eV": -9.4, "upper_mark_eV": -2.8}, "Sn 5p": {"electrons_per_atom": 2.9, "centre_eV": -3.33, "lower_mark_eV": -5.1, "upper_mark_eV": -0.9}}, "states_at_the_fermi_level_per_eV_per_atom": 0.49, "mean_states_per_eV_per_atom_in_ranges_from_the_fermi_level": {"−1.5 to 0 eV": 0.49, "−0.3 to 0 eV": 0.46, "0 to 0.3 eV": 0.48, "0 to 1.5 eV": 0.46}, "shares_at_the_fermi_level_percent": {"Ga 4p": 35, "Sr 4d": 18, "Ir 5d": 13, "Pd 4d": 12, "Sn 5p": 11, "Sn 5s": 2, "Ga 4s": 2, "the rest": 7}, "states_at_the_fermi_level_per_eV_per_atom_of_its_element": {"Sr 4d": 0.44, "Ir 5d": 0.31, "Pd 4d": 0.29, "Ga 4s": 0.05, "Ga 4p": 0.85, "Sn 5s": 0.061, "Sn 5p": 0.28}}, "structure": {"origin_choice": 2, "cell": {"a": 4.418, "c": 10.798}, "sites": [["Sr", "2c", 0.25, 0.25, 0.2525], ["Ir", "2a", 0.75, 0.25, 0], ["Pd", "2c", 0.25, 0.25, 0.6168], ["Ga", "2b", 0.75, 0.25, 0.5], ["Sn", "2c", 0.25, 0.25, 0.8677]], "relaxed_in": "r²SCAN", "starting_structure": "a calculated one from the Open Quantum Materials Database"}, "ground_state": {"method": "r²SCAN", "program": "our DFT code", "energy_above_hull_meV_per_atom": 75, "magnetic_order": "none"}, "notes_on_the_results": {"notes": ["Within 1.5 eV of the Fermi level the density of states, per eV and atom and averaged over about 0.1 eV, is highest (0.71) at −1.30 eV. Within 1.5 eV of the Fermi level it is lowest (0.31) at −0.80 eV."]}, "run_times": {"this_property": ["Our DFT code, r²SCAN single point with density of states, 2 runs (10 atoms, 256 k-points, 1,350-point k-mesh for the density of states): 10 to 42 s each on 16 vCPUs.", "Of these, the runs added for the analysis of the shells (methods run: r²SCAN) used 2.7 vCPU-minutes.", "Of these, the runs added for the analysis of the Fermi level (methods run: r²SCAN) used 11 vCPU-minutes.", "A calculation may also rest on runs that weren't added for it."]}}